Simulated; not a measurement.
{"material": "amorphous Si₈₄Al₁₆ oxynitride with 10% N", "family": "silicate glasses and oxynitrides", "design": {"base": "Si", "second": "Al", "second_percent": 16, "third": null, "third_percent": 0, "fourth": null, "fourth_percent": 0, "nitrogen": 10}, "nominal_atomic_percent": {"Al": 5.66, "N": 6.46, "O": 58.18, "Si": 29.7}, "method": "One cell of this glass, which learned potentials quenched from the melt and DFT then relaxed. One cell's values scatter about the glass's. Springs kept the hot anions from pairing. So fast a quench leaves more disorder than a real glass has, and the composition may really crystallise or unmix. VASP then calculated the cells in r²SCAN+rVV10 at one k-point, without spin. A cell counts as relaxed if no force is over 0.15 eV/Å. A learned potential proposes how the ions follow a strain or a field, and directions in which it slides are pinned. That can leave one cell's modulus a fifth too high. The moduli are Voigt's averages, an upper bound. Neighbours are counted within 1.32 times the cation's usual distance to its three nearest anions, and their means are over the cations. The mean bond length averages each kind of bond's median. The formation energy is from the elements' crystals and molecules, whose runs had their own cutoff and k-meshes, with no correction. The electrons' responses are plain r²SCAN's. The spectrum is of independent electrons on a finer mesh, with the empty bands raised by HSE06's shift. Tauc's line is fitted where α is 30,000 to 200,000 per cm, and no gap is given where it ends well below the cells' lowest transitions. The index is at 633 nm, from ε∞ in a finite field, with that spectrum's dispersion.", "check_against_measurements": {"summary": "Against measurements on dense films and bulk glasses of oxides and oxynitrides, this method's mean error, and its root-mean-square error in a change, were: density 1% low and 5% (45 cases); Young's modulus 18% low and 21% (29 cases); index 1% high and 3% (34 cases); dielectric constant κ 3% low and 37% (76 cases); Tauc gap 13% low and 23% (31 cases, and 1 with no value). Over amorphous materials of all sorts, they were 1% high and 2% for 50 bond lengths, and 1% high and 13% for 53 coordination numbers. No formation energy or thermal conductivity was compared.", "properties": {"density": {"bar": "met", "least_change_taken_as_resolved": "12%"}, "Young's modulus": {"bar": "missed, with an error in a change of 21% (23% among films), against a bar of 11% and 64% for predicting no change", "least_change_taken_as_resolved": "26%"}, "refractive index": {"bar": "missed, with an error in a change of 4.1% among films, against a bar of 3.5% and 19% for predicting no change", "least_change_taken_as_resolved": "7%"}, "dielectric constant κ": {"bar": "missed, with an error in a change of 37% (45% among films), against a bar of 15% and 90% for predicting no change", "least_change_taken_as_resolved": "45%"}, "Tauc gap": {"bar": "missed, with an error in a change of 23%, against a bar of 9% and 39% for predicting no change", "least_change_taken_as_resolved": "26%"}, "mean bond length": {"bar": "missed, with an error in a change of 2.7% among films, against a bar of 2% and 22% for predicting no change", "least_change_taken_as_resolved": "4%"}, "mean coordination number": {"bar": "missed, with an error in a change of 13% (15% among films), against a bar of 10% and 69% for predicting no change", "least_change_taken_as_resolved": "17%"}}}, "atoms_in_the_cell": {"Al": 5, "N": 7, "O": 57, "Si": 30}, "density_g_per_cm3": 2.524, "youngs_modulus_gpa": 95.982, "mean_coordination": 4.029, "mean_bond_length_angstrom": 1.657, "formation_energy_ev_per_atom": -2.734, "static_dielectric_constant": 4.813, "refractive_index": 1.567, "tauc_gap_ev": 6.687, "bulk_modulus_gpa": 67.565, "shear_modulus_gpa": 37.99, "electronic_dielectric_constant": 2.424, "hse06_gap_between_levels_at_gamma_ev": 5.202, "failures": [], "structure_from_the_learned_potential": {"cubic_cell_side_angstrom": 10.96, "positions_angstrom": {"Al": [[4.906, 3.769, 5.114], [3.715, 8.589, 1.75], [5.153, 9.211, 9.487], [2.51, 7.379, 8.976], [3.923, 5.654, 3.116]], "N": [[1.238, 10.803, 0.59], [4.462, 8.576, 0.067], [10.284, 9.287, 1.092], [10.672, 5.224, 3.868], [4.603, 10.066, 5.834], [5.185, 5.887, 4.431], [3.054, 6.288, 10.304]], "O": [[0.908, 4.552, 10.08], [9.557, 3.735, 0.287], [3.685, 8.644, 8.278], [3.623, 4.946, 6.127], [6.358, 0.918, 6.872], [8.678, 9.663, 6.349], [4.145, 3.834, 3.195], [6.387, 8.075, 8.996], [7.592, 4.767, 1.394], [2.649, 1.505, 9.838], [6.144, 3.954, 6.349], [10.664, 0.742, 2.771], [9.64, 0.898, 0.424], [6.748, 5.343, 8.55], [1.99, 8.416, 1.54], [2.689, 3.58, 8.145], [2.026, 6.221, 7.755], [4.402, 9.253, 3.15], [7.751, 10.158, 0.356], [1.558, 3.611, 2.901], [8.137, 1.059, 9.332], [5.889, 2.728, 8.75], [6.59, 6.996, 2.348], [4.06, 6.75, 1.785], [1.017, 8.407, 9.863], [3.032, 1.701, 1.6], [8.04, 7.209, 7.168], [7.425, 2.082, 0.683], [3.08, 4.179, 0.871], [5.565, 10.907, 9.299], [10.521, 8.071, 7.55], [0.823, 2.406, 0.468], [9.729, 7.507, 5.184], [7.895, 5.967, 4.258], [2.049, 9.754, 6.708], [5.861, 6.101, 0.021], [8.239, 7.386, 0.488], [8.244, 3.375, 7.985], [9.313, 1.216, 7.07], [4.644, 2.042, 5.117], [10.424, 2.525, 9.097], [5.435, 6.812, 6.976], [10.582, 2.583, 4.723], [0.195, 10.446, 8.417], [1.521, 1.379, 7.335], [2.327, 5.969, 3.675], [10.938, 10.796, 5.746], [3.407, 7.693, 5.775], [8.876, 2.778, 2.715], [9.318, 8.914, 9.638], [6.157, 0.034, 4.264], [1.137, 4.192, 6.152], [4.02, 1.276, 7.719], [6.429, 8.288, 4.579], [1.037, 5.716, 1.372], [8.786, 0.751, 4.535], [9.546, 4.847, 5.956]], "Si": [[3.5, 9.091, 6.639], [7.134, 6.285, 1.009], [8.098, 0.767, 10.919], [2.966, 3.213, 2.193], [5.38, 0.687, 5.575], [6.705, 3.863, 7.852], [2.693, 1.967, 8.281], [1.112, 5.228, 2.932], [4.399, 6.421, 5.853], [0.989, 9.099, 0.548], [9.2, 8.141, 6.572], [9.032, 2.053, 8.389], [10.705, 8.972, 8.858], [4.437, 6.874, 0.162], [10.8, 4.095, 5.215], [0.953, 10.871, 7.021], [2.021, 1.321, 0.346], [10.877, 3.308, 10.44], [5.396, 9.546, 4.357], [2.016, 5.206, 0.142], [8.342, 3.329, 1.277], [9.716, 1.744, 3.641], [9.342, 0.116, 5.912], [8.824, 8.886, 0.231], [2.269, 4.771, 7.131], [10.643, 0.033, 1.324], [9.418, 5.98, 4.761], [5.558, 1.191, 8.281], [6.567, 6.804, 3.937], [6.686, 6.872, 7.999]]}}, "structure_relaxed_by_dft": {"cubic_cell_side_angstrom": 10.935, "positions_angstrom": {"Al": [[4.888, 3.765, 5.109], [3.709, 8.567, 1.75], [5.15, 9.195, 9.474], [2.506, 7.369, 8.954], [3.907, 5.646, 3.111]], "N": [[1.231, 10.773, 0.581], [4.455, 8.557, 0.072], [10.257, 9.254, 1.087], [10.637, 5.203, 3.857], [4.609, 10.046, 5.825], [5.174, 5.89, 4.419], [3.046, 6.27, 10.276]], "O": [[0.902, 4.54, 10.045], [9.518, 3.719, 0.268], [3.686, 8.628, 8.267], [3.619, 4.934, 6.105], [6.358, 0.928, 6.858], [8.644, 9.642, 6.343], [4.141, 3.828, 3.204], [6.385, 8.064, 8.984], [7.562, 4.748, 1.406], [2.643, 1.503, 9.815], [6.137, 3.952, 6.331], [10.646, 0.743, 2.765], [9.607, 0.889, 0.424], [6.737, 5.335, 8.54], [1.988, 8.388, 1.544], [2.699, 3.577, 8.129], [2.022, 6.217, 7.73], [4.403, 9.221, 3.15], [7.718, 10.12, 0.363], [1.556, 3.599, 2.903], [8.116, 1.049, 9.307], [5.875, 2.731, 8.738], [6.589, 6.997, 2.337], [4.057, 6.733, 1.783], [1.016, 8.388, 9.834], [3.028, 1.688, 1.604], [8.027, 7.181, 7.141], [7.385, 2.067, 0.683], [3.075, 4.168, 0.875], [5.564, 10.886, 9.289], [10.503, 8.051, 7.523], [0.815, 2.399, 0.476], [9.699, 7.5, 5.152], [7.871, 5.939, 4.251], [2.048, 9.738, 6.709], [5.844, 6.079, 0.016], [8.232, 7.347, 0.472], [8.232, 3.368, 7.973], [9.296, 1.216, 7.042], [4.61, 2.045, 5.123], [10.414, 2.502, 9.069], [5.419, 6.802, 6.968], [10.553, 2.57, 4.723], [0.185, 10.433, 8.397], [1.518, 1.388, 7.305], [2.316, 5.957, 3.672], [10.909, 10.758, 5.722], [3.4, 7.685, 5.761], [8.85, 2.77, 2.708], [9.29, 8.894, 9.61], [6.146, 0.054, 4.247], [1.142, 4.177, 6.133], [4.017, 1.263, 7.703], [6.441, 8.282, 4.576], [1.025, 5.699, 1.363], [8.752, 0.74, 4.512], [9.525, 4.844, 5.962]], "Si": [[3.5, 9.079, 6.629], [7.117, 6.264, 1.001], [8.062, 0.754, 10.895], [2.965, 3.2, 2.195], [5.366, 0.695, 5.568], [6.696, 3.859, 7.836], [2.691, 1.964, 8.259], [1.101, 5.215, 2.926], [4.389, 6.413, 5.841], [0.986, 9.07, 0.552], [9.179, 8.123, 6.549], [9.017, 2.041, 8.366], [10.677, 8.955, 8.833], [4.424, 6.859, 0.156], [10.769, 4.081, 5.211], [0.947, 10.855, 6.999], [2.014, 1.314, 0.35], [10.848, 3.296, 10.41], [5.4, 9.534, 4.349], [2.012, 5.191, 0.135], [8.311, 3.313, 1.269], [9.691, 1.738, 3.633], [9.312, 0.113, 5.89], [8.798, 8.856, 0.23], [2.267, 4.764, 7.114], [10.614, 0.026, 1.322], [9.393, 5.964, 4.751], [5.556, 1.194, 8.269], [6.557, 6.797, 3.926], [6.678, 6.861, 7.985]]}}, "run_times": ["melt and quench on the learned potential PET-MAD-S 1.6 (with VASP's single points, to correct its pressure), 6 runs (99 atoms): 5,184 to 7,441 s each on 4 vCPUs (AMD EPYC).", "r²SCAN+rVV10 relaxation in VASP, 6 runs (99 atoms): 277 to 440 s each on 16 vCPUs (AMD EPYC, Intel Xeon).", "r²SCAN response to a field in VASP, 4 runs (99 atoms): 747 to 1,707 s each on 16 vCPUs (AMD EPYC, Intel Xeon).", "r²SCAN response to a field in VASP (again, by damped steps, as the Born charges had missed their sum rule) (99 atoms): 1,882 s on 16 vCPUs (AMD EPYC).", "r²SCAN+rVV10 force constants in VASP, 4 runs (99 atoms): 494 to 765 s each on 16 vCPUs (AMD EPYC).", "r²SCAN+rVV10 elastic constants in VASP, 6 runs (99 atoms): 658 to 1,264 s each on 16 vCPUs (AMD EPYC, Intel Xeon).", "HSE06 levels in VASP, 4 runs (99 atoms): 141 to 241 s each on 16 vCPUs (AMD EPYC, Intel Xeon).", "r²SCAN optical spectrum in VASP, 4 runs (99 atoms): 470 to 830 s each on 16 vCPUs (AMD EPYC, Intel Xeon)."]}